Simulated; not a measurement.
{"formula": "C20H20CdN2O8", "space_group": "P-1", "property": "Bader charges", "method": {"name": "r²SCAN+rVV10, with Bader's analysis of the density", "program": "our DFT code", "known_error": "In our tests on over 100 crystals, our DFT code's and VASP's mean charges of an element differed by 0.01 e in the median, and by about 0.3 e at most, in perchlorates, where our DFT code's match a calculation with all the electrons."}, "notes": ["Sites are numbered by element in the order of the structure's list, and are given only where an element's atoms differ by 0.05 e or more.", "A Bader charge is not an oxidation state: in a salt it's usually smaller, and in an alloy it also counts how the atoms share the space.", "Our own script averages the atoms' charges, and gives any maximum of the density on a bond between two like atoms of a non-metal or metalloid to those atoms.", "The remaining notes are on the crystal's structure and ground state.", "The gap in r²SCAN+rVV10 is typically 20 to 30% too narrow, by our tests."], "values": {"mean_charges_e": {"N": -1.33, "H": 0.19, "Cd": 1.37, "C": 0.37, "O": -1.24}, "charges_of_unlike_sites_e": {"H1": 0.06, "H2": 0.07, "H3": 0.04, "H4": 0.64, "H5": 0.14, "H6": 0.08, "H7": 0.11, "H8": 0.07, "H9": 0.09, "H10": 0.63, "C1": -0.02, "C2": 1.75, "C3": 0.55, "C4": -0.02, "C5": 0.54, "C6": -0.04, "C7": -0.04, "C8": -0.02, "C9": 0.46, "C10": 0.5, "O1": -1.26, "O2": -1.27, "O3": -1.27, "O4": -1.16}, "mean_basin_volumes_Å3": {"N": 14.3, "H": 5.1, "Cd": 14.8, "C": 9.4, "O": 16.4}}, "structure": {"cell": {"a": 5.702, "b": 8.022, "c": 10.89, "alpha": 105.05, "beta": 97.14, "gamma": 99.75}, "sites": [["N", "2i", 0.0028, 0.1993, 0.1983], ["H", "2i", 0.1316, 0.7714, 0.3889], ["H", "2i", 0.1294, 0.9894, 0.595], ["H", "2i", 0.2377, 0.5568, 0.2591], ["H", "2i", 0.264, 0.2579, 0.9419], ["H", "2i", 0.3082, 0.7284, 0.8701], ["H", "2i", 0.3203, 0.5154, 0.6666], ["H", "2i", 0.3143, 0.146, 0.2838], ["H", "2i", 0.3287, 0.3523, 0.4967], ["H", "2i", 0.389, 0.54, 0.1252], ["H", "2i", 0.4719, 0.1478, 0.9332], ["Cd", "1a", 0, 0, 0], ["C", "2i", 0.0013, 0.4377, 0.437], ["C", "2i", 0.1411, 0.7137, 0.1351], ["C", "2i", 0.1704, 0.7075, 0.7864], ["C", "2i", 0.1771, 0.5884, 0.6701], ["C", "2i", 0.1772, 0.2242, 0.2997], ["C", "2i", 0.1833, 0.3409, 0.4191], ["C", "2i", 0.2947, 0.8694, 0.4369], ["C", "2i", 0.2917, 0.9928, 0.5527], ["C", "2i", 0.3254, 0.6315, 0.2006], ["C", "2i", 0.4943, 0.1244, 0.6162], ["O", "2i", 0.0745, 0.3637, 0.8873], ["O", "2i", 0.2274, 0.8539, 0.1075], ["O", "2i", 0.3502, 0.1838, 0.9848], ["O", "2i", 0.4652, 0.2434, 0.7254]], "relaxed_in": "r²SCAN+rVV10", "starting_structure": "a measured one from the Crystallography Open Database"}, "ground_state": {"method": "r²SCAN+rVV10", "program": "our DFT code", "energy_above_hull_meV_per_atom": 189, "magnetic_order": "none"}, "notes_on_the_results": {"notes": ["The remaining notes are on the crystal's structure and ground state.", "Its volume ends 5% smaller than in the measured structure from which it began. The calculation leaves out thermal and zero-point expansion."]}, "run_times": {"this_property": ["Our DFT code, r²SCAN+rVV10 single point with Bader charges (51 atoms, 84 k-points): 37 s on 16 vCPUs (AMD EPYC)."]}}